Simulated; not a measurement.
{"fragment": "Ir", "formula": "Ir", "covered_by": "Al*, 16 in the cell, or 15.6 a nm²", "face": "IrAl(110)", "about": "Part of a network of reactions for the thermal atomic layer deposition of IrAl on itself. The slab was cut from the crystal at rev-vdW-DF2's lattice (a = 3.006 Å), and is 6.5 Å thick, with its lowest 50% of atoms held and Al and Ir outermost. In rev-vdW-DF2 it had the lowest surface energy, by only 1 to 3%, of 8 endings of 5 low-index faces that aren't polar, each in its smallest cell, at chemical potentials midway between those of the film's equilibria with its two neighbouring solids. In rev-vdW-DF2's tests of this slab with Cl, CO and an adatom, a finer k-mesh than the energies' moved an energy of adsorption by up to 0.04 eV (2.2%), a wider cell (where the site was the same) by 0.02 eV (1.0%), and more held layers by 0.08 eV (4.1%), where the percentages are of those energies' mean size.", "method": "Plane-wave PAW DFT in our DFT code. rev-vdW-DF2 made the structures and vibrations, from starts that learned potentials proposed, and r²SCAN+rVV10, optB88-vdW and RPBE are single points on those structures. optB88-vdW is close kin to rev-vdW-DF2, so their agreement shows little. RPBE has no dispersion, so it binds large fragments too weakly, to the slab and to each other. A star marks what is adsorbed. Energies are electronic, with no zero-point energy unless they say so. PET-MAD ran with D3 dispersion. The slab is Al32Ir32, with its lowest 32 atoms held, in a cell of 1.02 nm² by 22.5 Å, with a dipole correction. Its k-mesh is 2×2 shifted for structures and 3×3 for energies, which are extrapolated from a Gaussian smearing of 0.2 eV. Each energy had a search for lower electronic states. rev-vdW-DF2's also tested for a magnet, and the other methods have spin only where it found one. In a bond or a structure the slab's atoms are marked (s) and the layer's (l), and z is from the slab's highest atom under the layer alone. Atoms count as bonded within 1.22 times the sum of their covalent radii plus 0.1 Å, and hollows of different stacking aren't told apart. Wavenumbers are with the slab held still, so by the reduced mass the stretch of a bond to one of its atoms is too low, by up to about half where that atom is much the lighter. The layer is held still too, so the stretch of a heavy atom's bond to one of its light atoms can be several times too low. The layer serves as the surface. Its atoms stay near their places in the lowest arrangement found in which all touch the slab, and none of the slab's moves by over about 1.8 Å. Each energy is taken against that layer alone. Whatever the equation names is added to the whole layer. Whether such a layer would form, or last at a process's temperature, isn't tested here.", "the_layer_alone_in_rev-vdW-DF2": {"copies_by_their_bonds": {"Al to 1 Al and 2 Ir": 8, "Al to 2 Al and 1 Ir": 8}, "contacts_of_bonding_length_between_copies": {"Al–Al": 48}}, "known_errors": ["Against 9 binding energies of H, O and small molecules on Ru, Rh and Ir, derived from measurements, the mean absolute error was 0.33 eV (29% of the mean size) in rev-vdW-DF2, 0.49 (43%) in r²SCAN+rVV10, 0.33 (29%) in optB88-vdW and 0.29 (25%) in RPBE. In rev-vdW-DF2, all of them were too strong. RPBE's error is mostly that of NH₃ and two alkanes, which it binds too weakly or not at all. In rev-vdW-DF2, 7 differences between them of over 0.2 eV (0.61 on average) were 25% off, and 100% had the right sign. So rev-vdW-DF2 missed our pass mark (0.2 eV and 25%, with differences under 50% off and 85% right in sign). Trends between faces are barely tested. No measured case had a halogen, a precursor or a large ligand, or was on Mo or a compound.", "That check is of clean faces. Among spectators only two values were checked, water's binding among O on Ru and CO's barrier to burning among O on Rh (with 0.44 of a layer, against the measured 0.5), and the mean absolute error was 0.18 eV (20% of the mean size) in rev-vdW-DF2, 0.33 (37%) in r²SCAN+rVV10, 0.18 (21%) in optB88-vdW and 0.27 (30%) in RPBE. These are too few for a pass.", "A lower arrangement may exist. A fragment that is no step's reactant has seldom had such a start.", "Of 161 random states and tops on covered faces, a search twice as long from another seed found one lower by over 0.1 eV for 29 (18%), by 1.12 eV at most, and only a higher one for 25. It found one for 1 of the 2 that had none.", "In 14 random cases with no spin in the narrower cells, VASP's r²SCAN+rVV10 gave the saddles' heights over their two ends within 0.008 eV of this program's on average (1.0% of their mean size), and 0.04 eV at worst."], "search": "The learned potential PET-MAD relaxed 32 starts. Another learned potential relaxed the lowest again, with more starts. DFT relaxed 2 of the proposed structures.", "reaction": "Ir(solid) → Ir*", "its_energy_eV": {"covered": {"rev-vdW-DF2": 0.08, "r²SCAN+rVV10": -0.01, "optB88-vdW": -0.1, "RPBE": -0.13, "range": "0.21 eV, of values near zero (0.18 eV without RPBE)", "signs": "differ"}, "clean": {"rev-vdW-DF2": 1.71, "r²SCAN+rVV10": 1.82, "optB88-vdW": 1.55, "RPBE": 1.53}}, "rise_from_the_clean_face_eV": {"rev-vdW-DF2": -1.63, "r²SCAN+rVV10": -1.83, "optB88-vdW": -1.65, "RPBE": -1.66, "range": "0.20 eV, 12% of their mean size (0.20 eV without RPBE)", "signs": "agree"}, "in_rev-vdW-DF2": {"bonded": "Ir to 4 Al", "bonded_on_the_clean_face": "Ir to 2 Al and 2 Ir", "bonds_to_the_slab_Å": {"Ir1–Al(l)": [2.34, 2.34, 2.4, 2.42]}, "bader_charge_e": "not given, as its basins were doubtful", "work_function_eV": {"the_layer_alone": 4.38, "with_it": 4.26}, "wavenumbers_cm-1": "110 135 152", "structure_Å": "Ir1 0.00 0.00 3.61; Al(l) -1.16 -1.52 2.26; Al(l) -1.56 1.10 2.12; Al(l) 1.62 -1.15 2.27; Al(l) 1.05 1.60 2.26"}, "run_times": ["a search for a fragment's layers with the learned potential PET-MAD (84 atoms): 885 s on 16 vCPUs (AMD EPYC).", "anneals by molecular dynamics, and relaxations with a learned potential, and not DFT (80 atoms): 128 s on one shared H100.", "relaxations with a learned potential, and not DFT, 2 runs (80 to 81 atoms): 1 to 4 s each on one shared H100.", "rev-vdW-DF2 relaxation of a slab in our DFT code, 6 runs (80 to 81 atoms): 44 to 102 s each on 16 vCPUs (AMD EPYC, Intel Xeon).", "rev-vdW-DF2 single point on a slab in our DFT code, with a search for lower electronic states, 3 runs (80 to 81 atoms): 15 to 234 s each on 16 vCPUs (AMD EPYC).", "a search for a fragment's poses with the learned potential PET-MAD (81 atoms): 102 s on 16 vCPUs (Intel Xeon).", "r²SCAN+rVV10 single point on a slab in our DFT code, with a search for lower electronic states, 2 runs (80 to 81 atoms): 122 to 412 s each on 16 vCPUs (AMD EPYC, Intel Xeon).", "optB88-vdW single point on a slab in our DFT code, with a search for lower electronic states, 2 runs (80 to 81 atoms): 91 to 126 s each on 16 vCPUs (Intel Xeon).", "RPBE single point on a slab in our DFT code, with a search for lower electronic states, 2 runs (80 to 81 atoms): 35 to 82 s each on 16 vCPUs (AMD EPYC, Intel Xeon).", "rev-vdW-DF2 force constants of an adsorbate by finite differences in our DFT code (81 atoms): 212 s on 16 vCPUs (Intel Xeon)."]}